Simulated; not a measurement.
{"what": "The passage of one Hf atom through monolayer 1H-MoS₂ with a 21.8° tilt boundary of pentagons and heptagons, with S–S bonds.", "series": ["Metals through monolayer 1H-MoS₂ with a 21.8° tilt boundary of pentagons and heptagons, with S–S bonds (the metal changes)", "Hf through openings in monolayer 1H-MoS₂ (the opening changes)"], "method": "Plane-wave PAW DFT in our DFT code, with a smooth cutoff about 450 eV, Gaussian smearing of 0.01 eV, a dipole correction and a search for lower electronic states at each minimum and top. Structures, and every value that names no other method, are from r²SCAN+rVV10 on Γ alone, at its own lattice constant. The values of HSE06+rVV10, rev-vdW-DF2, RPBE are single points at those structures, and not their own minima or saddles. HSE06's rVV10 has our DFT code's own fitted damping. RPBE has no dispersion. Each value under energies includes the change that r²SCAN+rVV10 gave on a Γ-centred 3×3 k-mesh. The periodic cell is neutral, with one guest, and the sheet free-standing, with no substrate, metal film or field. Energies are static, with no zero-point or thermal terms, and with collinear spin and no spin–orbit coupling.", "search": "The learned potential PET-MAD-S 1.6 proposed the structures: it dropped the atom on up to ten spots of each face (or of one, where they're alike) and put it at 16 random places in the sheet, all within 2.6 Å of the defect's middle. The minima and tops given here were then relaxed in r²SCAN+rVV10, with every atom free and the cell fixed, the tops by a climbing elastic band. The atom was also dropped into the widest channel in r²SCAN+rVV10 itself. The path is the lowest over all those hops, which may be joined through copies by symmetry. Hops that looked far lower than the highest weren't climbed. No path was tried on which the atom stays behind in place of one of the sheet's, so a lower route may exist.", "lab_check": "The barriers are unchecked, as we found no measured one for a metal's passage through a known opening. Against related measurements, mostly on supported sheets or bulk crystals, r²SCAN+rVV10 missed two of our marks. Taking a top under the free atom's energy plus 0.3 eV as passable, it gave 4 of 5 reported outcomes (3 of them inferred with DFT's help), but not the only one that was blocked, Au at bilayer silica. For K on graphene it gave a binding 46% (0.46 eV) stronger, and a height just over 7% lower, than those on graphite, against marks of 25% and 7%. It met our marks on 6 bond lengths in graphene's holes (1.2% off on average; 4 are EXAFS fits of N-doped carbon powders) and on adatoms' sites and magnetism (5 of 6 right, but not Co's site).", "known_errors": "The search can miss a lower path or minimum. A second one, with other random starts and twice the effort, moved 5 of 58 random cases' barriers by over 0.1 eV: one down by 0.4 eV (53%), and four up by 8 to 14%. Another learned potential led DFT to a barrier over 0.1 eV lower in 2 of 27 (by 4 to 5%), and to such a deeper minimum in 1 of 28 (by 7% of its binding). Cells about twice as large moved 10 barriers by 0.05 eV on average (1.5% of their mean, but 45% of the smallest), and their binding energies by up to 7%, though the cases that depend most on the k-mesh weren't among them. In 4 cases VASP, on the same structures, differed by up to 0.02 eV in the barrier (at most 8%) and up to 0.13 eV in the binding energy (29% of that one).", "definitions": "A minimum counts if the guest has pulled none of the sheet's atoms from its place and lies within 3.4 Å of the defect's axis, or else only where no other was found. A landing is the lowest such one that an atom dropped from that side relaxed into, which can lie within the sheet, or at which the proposed paths stopped at over 2.1 Å from the middle on that side, if the way from there has the same top. A barrier is the path's top over that landing, so it leaves out the energy to get away again afterwards. The binding energy is the free atom's and the empty sheet's, less that of the deepest minimum that counts, which needn't lie on the path. A height is over the sheet's middle plane, as that lies about the atom. The solid metal is hcp Hf.", "empty_sheet": {"cell": "Mo40S80", "unstrained_lattice_constant_A": 3.172, "faces_are_alike": true, "widest_straight_channel_radius_to_the_nuclei_A": 2.02, "cell_moment_muB": {"r²SCAN+rVV10": 0.0, "HSE06+rVV10": 0.0, "rev-vdW-DF2": 0.0, "RPBE": 0.0}, "highest_filled_and_lowest_empty_level_from_the_upper_vacuum_eV": {"r²SCAN+rVV10": [-5.43, -5.31], "HSE06+rVV10": [-5.77, -5.17]}, "about": "The cell holds two opposed boundaries, 10.5 Å apart, and its sides were relaxed before the guest came. The second has the other element's like bonds, and the levels can be its."}, "free_atom_moment_muB": {"r²SCAN+rVV10": 2.0, "HSE06+rVV10": 2.0, "rev-vdW-DF2": 2.0, "RPBE": 2.0}, "outcome": "From above the atom relaxes as far as it does from below, so no barrier was found on the way in. What holds it back is the depth of its minimum. Another drop stopped further out, at a height of 2.9 Å and 4.3 eV higher in r²SCAN+rVV10, and the hop in from there wasn't climbed. In r²SCAN+rVV10 the opening holds the atom 5.7 eV more tightly than the perfect sheet does, so getting away costs more than passing.", "energies": {"barrier_from_above_eV": {"r²SCAN+rVV10": 0.0}, "binding_energy_eV": {"r²SCAN+rVV10": 8.54, "HSE06+rVV10": 9.0, "rev-vdW-DF2": 8.22, "RPBE": 7.09}, "deepest_minimum_over_the_solid_metal_eV": {"r²SCAN+rVV10": -1.86}, "deepest_minimum_over_an_adatom_on_the_perfect_sheet_eV": {"r²SCAN+rVV10": -5.74, "HSE06+rVV10": -6.37, "rev-vdW-DF2": -5.61, "RPBE": -5.16}}, "agreement": {"binding_energy": "The 4 functionals span 1.91 eV (22% of r²SCAN+rVV10's value), and agree on the sign."}, "landing_from_above": {"height_A": 0.01, "nearest_neighbours_A": {"S": [2.48, 2.48, 2.49, 2.49, 2.91, 2.91, 2.92, 2.92], "Mo": [2.71, 2.71, 2.8, 3.33]}, "guest_hirshfeld_moment_muB": 0.07, "guest_bader_charge_e": 1.78, "sheet_bonds_opened": ["S–S from 2.07 to 2.89 Å", "S–S from 2.07 to 2.88 Å"], "largest_move_of_a_sheet_atom_A": 0.49, "cell_moment_muB": {"r²SCAN+rVV10": 2.0, "HSE06+rVV10": 2.0, "rev-vdW-DF2": 2.0, "RPBE": 2.0}, "highest_filled_and_lowest_empty_level_from_the_upper_vacuum_eV": {"r²SCAN+rVV10": [-5.51, -5.45], "HSE06+rVV10": [-5.82, -5.42]}}, "structures": {"about": "Cartesian positions in Å, from r²SCAN+rVV10, of the guest and of 24 of the sheet's atoms about its way.", "cell": [[16.932, 0.0, 0.0], [0.0, 20.971, 0.0], [0.0, 0.0, 17.0]], "empty": ["Mo -0.55 2.23 0.00", "S -1.19 3.98 1.54", "S -1.19 3.98 -1.54", "S -1.87 1.04 1.67", "S -1.87 1.04 -1.67", "S 1.22 1.80 1.53", "S 1.22 1.80 -1.53", "Mo 2.41 3.28 0.00", "Mo -0.55 -2.23 0.00", "S 1.22 -1.80 1.53", "S 1.22 -1.80 -1.53", "S -1.87 -1.04 1.67", "S -1.87 -1.04 -1.67", "S -1.19 -3.98 1.54", "S -1.19 -3.98 -1.54", "S -4.79 0.00 1.56", "S -4.79 0.00 -1.56", "Mo 2.41 -3.28 0.00", "S -4.27 3.06 1.59", "Mo -3.67 1.41 0.00", "Mo 1.90 0.00 0.00", "S 3.68 0.00 1.56", "S 3.68 0.00 -1.56", "Mo -3.67 -1.41 0.00"], "landing_from_above": ["Hf -0.63 0.00 0.01", "Mo -0.67 2.71 0.00", "S -1.23 4.36 1.59", "S -1.23 4.35 -1.59", "S -1.81 1.44 1.65", "S -1.81 1.44 -1.64", "S 1.16 1.77 1.47", "S 1.16 1.77 -1.47", "Mo 2.40 3.31 0.00", "Mo -0.67 -2.71 0.00", "S 1.16 -1.77 1.47", "S 1.16 -1.77 -1.47", "S -1.81 -1.44 1.65", "S -1.81 -1.44 -1.64", "S -1.23 -4.36 1.59", "S -1.23 -4.35 -1.59", "S -4.63 0.00 1.55", "S -4.63 0.00 -1.55", "Mo 2.40 -3.31 0.00", "S -4.28 3.14 1.58", "Mo -3.60 1.50 0.00", "Mo 2.17 0.00 0.00", "S 3.80 0.00 1.64", "S 3.80 0.00 -1.64", "Mo -3.60 -1.50 0.00"]}, "run_times": ["relaxation with r²SCAN+rVV10 in our DFT code (3 atoms): 6 s on 8 vCPUs (AMD EPYC).", "starting structures, relaxed by the learned potential PET-MAD-S 1.6 (120 atoms): 83 s on 4 vCPUs (AMD EPYC).", "relaxation with r²SCAN+rVV10 in our DFT code (120 atoms): 51 s on 16 vCPUs (AMD EPYC).", "r²SCAN+rVV10 relaxations in our DFT code, with searches for lower electronic states, 6 runs (120 to 121 atoms): 254 to 1,345 s each on 16 vCPUs (AMD EPYC).", "a search for resting places and paths, by the learned potential PET-MAD-S 1.6 (121 atoms): 221 s on 8 vCPUs (Intel Xeon).", "single points in our DFT code, with searches for lower electronic states, by r²SCAN+rVV10, rev-vdW-DF2, RPBE, 3 runs (1 to 121 atoms): 75 to 1,265 s each on 16 vCPUs (AMD EPYC).", "HSE06+rVV10 single point in our DFT code, started from r²SCAN+rVV10's, with searches for lower electronic states, 3 runs (1 to 121 atoms): 18 to 134 s each on one H200.", "r²SCAN+rVV10 relaxation of the solid metal in our DFT code (2 atoms): 29 s on 8 vCPUs (AMD EPYC)."]}